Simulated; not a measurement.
{"property": "how strain changes a hop's barrier", "host": "wurtzite AlN", "formula": "AlN", "defect": "an interstitial Mg", "symbol": "Mg_i", "method": "Plane-wave PAW DFT, in a supercell of 160 sites with one k-point away from Γ, Gaussian smearing of 0.01 eV and no symmetry, at 0 K and without vibrations, dispersion or spin–orbit coupling. The starts are the lowest form and the highest saddle of the lowest path for long-range travel that a search with elastic bands had found in r²SCAN, without strain and with an older build. r²SCAN relaxed the atoms to 0.005 eV/Å without strain, and to 0.01 at each strain of the series. The saddle, to twice those forces, came from a minimum-mode search that tested its curvature and order once but not its ends, and was mostly followed by relaxations across that mode and our own Newton steps along it. HSE06 and PBEsol each moved the atoms again, without strain. Each method has its own lattice and elastic constants, and its cutoff's middle is 570 eV in r²SCAN, 510 eV in HSE06 and 510 eV in PBEsol. Each relaxed cell was searched for lower electronic states. A strained one starts from the unstrained structure and magnetic order, so another form may come lower under strain. Dipoles come from the stress less the perfect supercell's, averaged over the defect's own symmetry. Charged formation energies have Kumagai and Oba's correction, with r²SCAN's static permittivity and its slope in the strain. Their dipoles take the band edge's own slope, in place of the program's estimated offset. A barrier is a plain difference of energies.", "known_error": "This kind missed its check against measurements. The main methods missed five measured migration volumes, all small, by 93% of their mean size on average. Only one was in a host with a gap, germanium, where r²SCAN has the right sign but over twice the size. No saddle's anisotropy was checked. A migration volume can depend on the supercell's size, mostly in oxides and Ge. In r²SCAN a larger supercell changed 13 of 77 migration volumes by over 10% and 0.5 Å³, with a median of 19% among those. Ten of them were among the 32 in oxides, and two among the five in Ge.", "definitions": "Strain and stress are positive in tension. The conventional cell's a lies along x and its b in the plane of x and y, and tensors are listed as xx, yy, zz, yz, xz and xy. The elastic dipole is minus the formation energy's slope in the strain, with the atoms' chemical potentials fixed. The relaxation volume is that energy's slope in the pressure, where 1 Å³ is 6.24 meV/GPa. It's the crystal's change of volume at a fixed number of sites. An atom's listed neighbours are only its nearest, and may leave out bonds that are over about a tenth longer. A charged defect's values depend on where its electrons go, and have the Fermi level tied to the valence band's top unless they name the conduction band. Where a strain splits either edge, dipoles and slopes take its mean. The barrier is the saddle's energy over the lowest form's, which needn't lie beside it, and leaves out the defect's formation. The migration dipole is the saddle's less the mean over the lowest form's orientations, and a positive migration volume means that pressure raises the barrier. Under biaxial strain the crystal is a film on the named plane with a free face, and under uniaxial stress a bar along the named direction with free sides, both by linear elasticity. Slopes are for the printed orientation under each equivalent plane or direction. The series takes at each sign the one that lowers the energy most, as if the defect could turn, and does so for the form and the saddle separately, so it gives the easiest copy of this hop, which needn't be enough for long-range travel. The barrier's slopes hold only while a strain splits the lowest form's orientations by less than kT.", "notes": ["Another form lay within 0.15 eV of the lowest, and could fall below it under strain.", "This charge needn't be the stable one at a given Fermi level.", "Without strain, one such path runs only within one plane, or any equivalent one, and the search found none as low that spreads further."], "host_crystal": {"space_group": "P6_3mc", "a_b_c_Å": {"r²SCAN": [3.107, 3.107, 4.979], "HSE06": [3.105, 3.105, 4.968], "PBEsol": [3.113, 3.113, 4.982]}, "volume_per_atom_Å3": {"r²SCAN": 10.41, "HSE06": 10.37, "PBEsol": 10.45}, "bulk_modulus_GPa": {"r²SCAN": 210, "HSE06": 212, "PBEsol": 200}, "elastic_constants_in_r²SCAN_GPa": {"C11": 407, "C12": 137, "C13": 105, "C33": 383, "C44": 123, "C66": 135}, "band_gap_eV": {"r²SCAN": 4.91, "HSE06": 5.62, "PBEsol": 4.11}, "gap_under_pressure_meV_per_GPa": {"r²SCAN": 42.1, "HSE06": 43.7, "PBEsol": 41.2}}, "lowest_form": {"charge": 2, "net_spin_μB": 0, "structure_in_r²SCAN": {"point_group_within_0.1_Å": "3m", "in_words": "One Mg lies between the sites, with 3 N at 2.00 to 2.01 Å, 3 N at 2.27 Å, 3 Al at 2.28 Å and 3 Al at 2.52 to 2.53 Å.", "nearest_atoms_Å": ["Mg 0.00 0.00 0.00", "N 0.00 1.77 0.95", "N -1.53 -0.89 0.95", "N 1.53 -0.89 0.95", "N -1.51 0.87 -1.46", "N 0.00 -1.74 -1.46", "N 1.51 0.87 -1.46", "Al 0.00 2.01 -1.08", "Al 1.74 -1.01 -1.08", "Al -1.74 -1.01 -1.08", "Al 1.64 0.95 1.67", "Al -1.64 0.95 1.67", "Al 0.00 -1.90 1.67"]}, "Bader_charges_and_volumes_in_r²SCAN": "Mg +1.67 e and 4.0 Å³; the perfect host's Al +2.50 e and 3.7 Å³; the perfect host's N -2.50 e and 17.1 Å³", "elastic_dipole_eV": {"r²SCAN": [8.1, 8.1, 20.6, 0.0, 0.0, 0.0], "HSE06": [7.7, 7.7, 19.9, 0.0, 0.0, 0.0], "PBEsol": [7.8, 7.8, 20.2, 0.0, 0.0, 0.0]}, "relaxation_volume_Å3": {"r²SCAN": 9.8, "HSE06": 9.3, "PBEsol": 10.0}, "relaxation_volume_with_the_Fermi_level_at_the_conduction_band_Å3": {"r²SCAN": 23.3, "HSE06": 23.3, "PBEsol": 23.2}}, "saddle": {"charge": 2, "net_spin_μB": 0, "structure_in_r²SCAN": {"point_group_within_0.1_Å": "1", "in_words": "One Mg lies between the sites, with 3 N at 1.88 to 2.04 Å, 3 Al at 2.38 to 2.52 Å and 1 Al at 2.70 Å. One Al lies between the sites, with 4 N at 1.88 to 2.17 Å, 2 Al at 2.31 to 2.41 Å, 1 Mg at 2.38 Å and 1 Al at 2.58 Å. A site of Al, which in the perfect crystal has 4 neighbours at a mean 1.89 Å, is empty, with 3 N at 1.91 to 1.98 Å and 1 N at 2.25 Å from its middle. The host's other largest moves are N by 0.36 Å and Al by 0.32 Å.", "nearest_atoms_Å": ["Al 0.85 0.91 0.30", "Mg -0.52 -1.00 -0.03", "N -0.20 1.98 -0.83", "N -2.15 -1.02 -0.97", "N 1.32 -0.75 -0.79", "N -0.25 0.12 1.66", "N 1.21 2.68 1.51", "Al 1.28 3.06 -0.43", "Al -2.08 -2.77 -0.34", "Al 2.99 0.02 -0.35", "Al 1.35 -2.67 -0.28", "Al -0.40 1.93 2.32", "Al -1.92 -0.79 2.27"]}, "Bader_charges_and_volumes_in_r²SCAN": "Mg +1.68 e and 4.7 Å³; Al +2.48 e and 3.5 Å³", "elastic_dipole_eV": {"r²SCAN": [13.2, 7.6, 21.5, 0.4, -0.7, 1.3], "HSE06": [12.5, 7.0, 20.9, 0.4, -0.8, 1.2], "PBEsol": [12.2, 7.2, 21.4, 0.5, -0.8, 1.0]}, "relaxation_volume_Å3": {"r²SCAN": 11.1, "HSE06": 10.5, "PBEsol": 11.3}, "relaxation_volume_with_the_Fermi_level_at_the_conduction_band_Å3": {"r²SCAN": 24.6, "HSE06": 24.5, "PBEsol": 24.5}}, "hop": {"largest_moves_between_its_ends": "Mg by (0.2, -1.6, 1.4) Å and Al by (-1.4, -0.6, -1.0) Å", "barrier_eV": {"r²SCAN": 1.86, "HSE06": 1.83, "PBEsol": 1.66}, "migration_dipole_eV": {"r²SCAN": [5.1, -0.5, 0.9, 0.4, -0.7, 1.3], "HSE06": [4.8, -0.7, 1.0, 0.4, -0.8, 1.2], "PBEsol": [4.4, -0.6, 1.2, 0.5, -0.8, 1.0]}, "migration_volume_Å3": {"r²SCAN": 1.4, "HSE06": 1.3, "PBEsol": 1.3}, "slopes_of_the_barrier": {"meV_per_%_of_biaxial_strain": {"(0 0 1)": {"r²SCAN": -41, "HSE06": -36, "PBEsol": -30}}, "meV_per_%_of_strain_under_uniaxial_stress": {"[1 0 0]": {"r²SCAN": -50, "HSE06": -48, "PBEsol": -43}, "[1 1 0]": {"r²SCAN": -12, "HSE06": -8, "PBEsol": -5}, "[0 1 0]": {"r²SCAN": 18, "HSE06": 18, "PBEsol": 17}}}, "classical_rates_with_an_assumed_prefactor_of_1e13_per_s": {"at_400_°C": {"log10_of_hops_per_s": {"r²SCAN": -0.9, "HSE06": -0.7, "PBEsol": 0.6}, "factor_at_1_GPa_of_pressure": {"r²SCAN": 0.86, "HSE06": 0.87, "PBEsol": 0.87}, "range_of_the_methods_in_decades": 1.5}, "at_1000_°C": {"log10_of_hops_per_s": {"r²SCAN": 5.6, "HSE06": 5.8, "PBEsol": 6.4}, "factor_at_1_GPa_of_pressure": {"r²SCAN": 0.93, "HSE06": 0.93, "PBEsol": 0.93}, "range_of_the_methods_in_decades": 0.8}}}, "agreement_of_the_methods": "Each of the defect's volumes and slopes has 3 methods. Of the 9 that aren't close to zero, they agree on every sign, and their range is a median 7% of the largest size.", "series_in_r²SCAN": {"hydrostatic_pressure": {"volume_change_%": [-1.5, 0.0, 1.5], "pressure_GPa": [3.24, 0.0, -3.05], "lowest_form": {"mean_distance_from_Mg_to_its_3_nearest_N_Å": [2.0, 2.006, 2.011]}, "saddle": {"mean_distance_from_Mg_to_its_3_nearest_N_Å": [1.966, 1.975, 1.983]}, "barrier_eV": [1.884, 1.858, 1.831]}, "biaxial_strain_on_(0 0 1)": {"strain_%": [-2.0, -1.0, 0.0, 1.0, 2.0], "stress_GPa": [-10.58, -5.08, 0.0, 4.68, 8.97], "volume_change_per_unit_strain": 1.45, "lowest_form": {"mean_distance_from_Mg_to_its_3_nearest_N_Å": [1.979, 1.992, 2.006, 2.018, 2.032]}, "saddle": {"mean_distance_from_Mg_to_its_3_nearest_N_Å": [1.961, 1.968, 1.975, 1.982, 1.99]}, "barrier_eV": [1.921, 1.895, 1.858, 1.813, 1.76]}, "uniaxial_stress_along_[1 0 0]_unless_another_is_named": {"strain_%": [-1.0, 0.0, 1.0], "stress_GPa": [-3.56, 0.0, 3.39], "volume_change_per_unit_strain": 0.52, "lowest_form": {"mean_distance_from_Mg_to_its_3_nearest_N_Å": [2.001, 2.006, 2.01]}, "saddle": {"direction": ["[0 1 0]", null, "[1 0 0]"], "mean_distance_from_Mg_to_its_3_nearest_N_Å": [1.976, 1.975, 1.983]}, "barrier_eV": [1.835, 1.858, 1.806]}}, "run_times": ["r²SCAN relaxation and search for lower states of the perfect supercell, in the DFT code (160 atoms): 79 s on 8 vCPUs (AMD EPYC).", "r²SCAN relaxation and search for lower states, in the DFT code (161 atoms): 133 s on 8 vCPUs (AMD EPYC).", "r²SCAN relaxations and searches for lower states under strain of the perfect supercell, in the DFT code, 4 runs (160 atoms): 119 to 241 s each on 8 vCPUs (AMD EPYC).", "r²SCAN relaxations and searches for lower states under strain, in the DFT code (161 atoms): 502 s on 8 vCPUs (AMD EPYC).", "r²SCAN saddle search and search for lower states, in the DFT code (161 atoms): 321 s on 8 vCPUs (AMD EPYC).", "r²SCAN saddle searches and searches for lower states under strain, in the DFT code (161 atoms): 524 s on 8 vCPUs (AMD EPYC).", "HSE06 relaxation and search for lower states of the perfect supercell, in the DFT code (160 atoms): 27 s on one H200.", "HSE06 relaxation and search for lower states, in the DFT code (161 atoms): 26 s on one H100.", "HSE06 saddle search and search for lower states, in the DFT code (161 atoms): 28 s on one H200.", "PBEsol relaxation and search for lower states of the perfect supercell, in the DFT code (160 atoms): 36 s on 8 vCPUs (AMD EPYC).", "PBEsol relaxation and search for lower states, in the DFT code (161 atoms): 45 s on 8 vCPUs (AMD EPYC).", "PBEsol saddle search and search for lower states, in the DFT code (161 atoms): 58 s on 8 vCPUs (AMD EPYC)."]}